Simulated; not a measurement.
{"formula": "TiOBr", "space_group": "Pmmn", "property": "a calculation that gave no result", "of": "relaxed structure and ground state", "method": {"name": "r²SCAN", "program": "ABINIT 10.8.3", "in_general": "The crystal is relaxed with density functional theory in ABINIT, a plane-wave PAW code, using r²SCAN, a meta-GGA functional, with spin. DFT starts from a learned potential's guess (PET-MAD or PET-OMat) where that lies near the starting structure, and from the starting structure too where the guess goes far. A few collinear magnetic orders are tried wherever a moment survives, and the relaxation keeps the starting symmetry unless such an order lowers it. All this is at 0 K, for perfectly ordered crystals, without zero-point energy, spin–orbit coupling, a Hubbard U or long-range dispersion forces. ABINIT's PAW files are the JTH set, which was made with PBE."}, "notes": ["Its times may leave out other runs that it had begun."], "structure": {"relaxed_in": null, "starting_structure": "a measured one from the Crystallography Open Database", "before_relaxation": {"space_group": "Pmmn", "origin_choice": 2, "cell": {"a": 3.487, "b": 3.787, "c": 8.529}, "sites": [["Ti", "2a", 0.25, 0.25, 0.1108], ["O", "2b", 0.25, 0.75, 0.055], ["Br", "2b", 0.25, 0.75, 0.672]]}}, "notes_on_the_results": {"notes": ["The electrons did not reach self-consistency."]}, "run_times": {"this_calculation": ["ABINIT, r²SCAN single point, 2 runs (6 atoms, 48 k-points, spin-polarised, light settings): 83 s to 3.0 min each on 16 vCPUs.", "The learned potential PET-OMat, finite-difference Hessian to precondition DFT's relaxation, 3 runs (6 atoms): 9 to 10 s each on 4 vCPUs (AMD EPYC), summing to 29 s.", "ABINIT, r²SCAN relaxation, with its SCF unconverged, 4 runs (6 atoms, spin-polarised): from 3.2 h (180 k-points) to 4.1 h (168 k-points) on 16 vCPUs, summing to 15 h.", "ABINIT, check of an input that wasn't run, unfinished, 2 runs: 2 s each on 16 vCPUs (Intel Xeon).", "ABINIT, r²SCAN relaxation (6 atoms, 72 k-points, spin-polarised, 17 steps): 25 min on 16 vCPUs (Intel Xeon).", "Together these used 249 vCPU-hours."]}}